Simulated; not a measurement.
{"formula": "Ba2Ga3Ge5", "space_group": "P-4m2", "property": "Bader charges", "method": {"name": "r²SCAN, with Bader's analysis of the density", "program": "our DFT code", "known_error": "In our tests on over 100 crystals, our DFT code's and VASP's mean charges of an element differed by 0.01 e in the median, and by about 0.3 e at most, in perchlorates, where our DFT code's match a calculation with all the electrons."}, "notes": ["Sites are numbered by element in the order of the structure's list, and are given only where an element's atoms differ by 0.05 e or more.", "A Bader charge is not an oxidation state: in a salt it's usually smaller, and in an alloy it also counts how the atoms share the space.", "Our own script averages the atoms' charges, and gives any maximum of the density on a bond between two like atoms of a non-metal or metalloid to those atoms.", "Electrons between the atoms, as in an electride, count as an atom's unless the density has a maximum there."], "values": {"mean_charges_e": {"Ba": 1.27, "Ga": -0.17, "Ge": -0.4}, "charges_of_unlike_sites_e": {"Ga1": -0.32, "Ga2": -0.1, "Ge1": -0.61, "Ge2": -0.34, "Ge3": -0.35, "Ge4": -0.36}, "mean_basin_volumes_Å3": {"Ba": 26.1, "Ga": 21.3, "Ge": 23.1}}, "structure": {"cell": {"a": 4.848, "c": 9.867}, "sites": [["Ba", "2g", 0, 0.5, 0.2479], ["Ga", "1a", 0, 0, 0], ["Ga", "2g", 0, 0.5, 0.8778], ["Ge", "1b", 0.5, 0.5, 0], ["Ge", "1c", 0.5, 0.5, 0.5], ["Ge", "1d", 0, 0, 0.5], ["Ge", "2g", 0, 0.5, 0.6122]], "relaxed_in": "r²SCAN", "starting_structure": "a calculated one from the Alexandria database"}, "ground_state": {"method": "r²SCAN", "program": "our DFT code", "energy_above_hull_meV_per_atom": 114, "magnetic_order": "none"}, "run_times": {"this_property": ["Our DFT code, r²SCAN single point with Bader charges (10 atoms, 384 k-points): 36 s on 4 vCPUs (AMD EPYC)."]}}